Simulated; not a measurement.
{"formula": "Sb2S3", "space_group": "Pnma", "property": "the optical frequencies, with the atoms that move in each", "method": {"name": "lattice dynamics at Γ, starting from the crystal as relaxed in rVV10", "program": "VASP 6.6.1", "run_in": "rVV10", "as_run": ["VASP calculated the vibrations at Γ from displacements in rVV10, for the relaxed crystal."], "in_general": "The harmonic frequencies at the zone centre of the primitive cell are calculated in the ground state's own method and magnetic order, for a metal or an insulator. They leave out the longitudinal shift, anharmonicity and the rest of the zone, so they can't show that a crystal is stable. Against 15 or more crystals' measurements, r²SCAN's and HSE06's highest frequency was typically 2 or 3% off, more if soft. Our DFT code gives the force constants, or VASP the forces on displaced atoms, from which our own scripts take them. The scripts impose the crystal's symmetry and the acoustic sum rule, and find the modes."}, "notes": ["VASP calculated the vibrations at Γ from displacements in rVV10, for the relaxed crystal."], "values": {"lowest_optical_vibration_at_Γ_in_cm⁻¹": 20, "highest_vibration_at_Γ_without_the_longitudinal_shift_in_cm⁻¹": 312}, "structure": {"cell": {"a": 11.5, "b": 3.928, "c": 11.28}, "sites": [["Sb", "4c", 0.0266, 0.25, 0.1729], ["Sb", "4c", 0.3498, 0.25, 0.9638], ["S", "4c", 0.0506, 0.25, 0.6254], ["S", "4c", 0.2093, 0.25, 0.308], ["S", "4c", 0.3758, 0.25, 0.5592]], "relaxed_in": "rVV10", "starting_structure": "a measured one from the Crystallography Open Database"}, "notes_on_the_results": {"notes": ["Optical vibrations at Γ in cm⁻¹, each with the element that has the largest share of its kinetic energy: 20 (81% Sb), 33 (80% Sb), 35 (97% Sb), 39 (97% Sb), 43 (88% Sb), 47 (75% Sb), 47 (89% Sb), 48 (90% Sb), 51 (90% Sb), 59 (91% Sb), 59 (91% Sb), 64 (76% Sb), 71 (84% Sb), 72 (77% Sb), 73 (58% Sb), 80 (54% Sb), 90 (79% Sb), 98 (84% Sb), 99 (71% S), 109 (82% Sb), 110 (81% S), 115 (90% Sb), 118 (53% S), 120 (84% Sb), 124 (66% S), 153 (97% S), 153 (97% S), 169 (100% S), 176 (100% S), 177 (96% S), 178 (96% S), 184 (93% S), 188 (94% S), 190 (98% S), 193 (99% S), 193 (84% S), 194 (84% S), 202 (92% S), 204 (91% S), 214 (95% S), 215 (95% S), 229 (85% S), 232 (90% S), 239 (81% S), 239 (86% S), 240 (87% S), 245 (88% S), 256 (85% S), 269 (86% S), 271 (92% S), 277 (88% S), 283 (88% S), 285 (85% S), 286 (84% S), 288 (84% S), 297 (79% S), 312 (81% S). In a polar crystal these are the transverse frequencies.", "Each element's frequency in cm⁻¹, if one of its atoms moved in every primitive cell, all in step, with the other atoms held, as a root mean square over sites and directions: Sb 112 and S 208. That leaves out the forces between an atom and its own copies, the nearest 3.9 Å away, so an atom that moved alone could be far faster. The root mean square of all the frequencies at Γ, with the three acoustic ones as zero, is 176 cm⁻¹."]}, "run_times": {"this_calculation": ["VASP, rVV10 forces in one displaced cell for Γ phonons, 40 runs (20 atoms): from 5.0 min (60 k-points) to 19 min (162 k-points) on 16 vCPUs, summing to 7.4 h."]}}